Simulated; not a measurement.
{"formula": "AgGaTeSe", "space_group": "Cc", "property": "point defect", "of": {"defect": "Mg on Ga's site"}, "method": {"name": "r²SCAN+rVV10 supercell at one k-point, searched from several starting structures in PBEsol, corrected for its size, and set against HSE06's band edges", "program": "VASP 6.6.1, with our DFT code for the band edges and the permittivity, and pydefect 0.10.1 for the correction", "known_error": "Twenty-four acceptors' levels were 0.26 eV from measured ones on average, and mostly too deep; formation energies were 0.5 eV off for Schottky and Frenkel pairs, nearly all in halides, and a like calculation of neutral oxygen vacancies was 0.8 eV off."}, "notes": ["Charges from +1 to −1 were calculated, in a supercell of 48 atoms whose images lie 11.2 Å apart. There, at one mean-value k-point, away from Γ, VASP relaxed nine defect structures with PBEsol, and then, with r²SCAN+rVV10, the best at each charge that the defect held. A relaxation stops, often at its first step in the second functional, once it is predicted to gain under 4 meV more in the first or 8 meV in the second, and that gain is counted. One that runs out of steps may have up to 50 meV left. The size correction (after Kumagai and Oba) uses a static permittivity of 11.2 to 11.7 by axis.", "Only the nearest neighbours are listed, so longer bonds may be left out.", "The remaining notes are on the crystal's structure and ground state.", "r²SCAN+rVV10 puts Cu's and Ag's filled d levels too high, so such a compound's gap is typically 0.6 to 1.1 eV too narrow, and can close."], "caution": "Some of these results are doubtful; see the notes after them.", "structure": {"cell": {"a": 8.706, "b": 8.704, "c": 7.113, "beta": 126.12}, "sites": [["Ag", "4a", 0, 0.135, 0], ["Ga", "4a", 0.0229, 0.3848, 0.4991], ["Te", "4a", 0.152, 0.1351, 0.7505], ["Se", "4a", 0.1268, 0.3899, 0.2485]], "relaxed_in": "r²SCAN+rVV10", "starting_structure": "a calculated one from the Open Quantum Materials Database"}, "values": {"host_band_gap_eV": 1.29, "stable_charges": [0, -1], "transition_levels": [{"charges": "0/-1", "above_valence_band_eV": 0.03, "below_conduction_band_eV": 1.26, "kind": "shallow acceptor"}], "formation_energy_with_fermi_level_at_valence_band_top_eV": {"0": 1.25, "-1": 1.28}, "formation_energy_with_fermi_level_in_mid_gap_eV": 0.63, "growth_for_these_energies": {"favours_the_defect": "most", "chemical_potentials_from_elements_at_0_K_eV": {"Mg": -2.57, "Ga": -1.08}, "in_equilibrium_with": ["the phases into which the crystal would decompose, in its place", "elemental Te", "solid Ag₂Te from the Materials Project", "solid Ga₂Se₃ from the Materials Project", "solid AgGaTe₂ from the Materials Project", "solid MgGa₂Se₄ (structure by analogy)"]}}, "ground_state": {"method": "r²SCAN+rVV10", "program": "our DFT code", "energy_above_hull_meV_per_atom": 12, "magnetic_order": "none"}, "notes_on_the_results": {"notes": ["Aligned by the mean electrostatic potential, HSE06's valence-band top lies 0.30 eV below r²SCAN+rVV10's, and its conduction-band bottom 0.24 eV above r²SCAN+rVV10's, whose gap is 0.75 eV with the supercell's settings. These values leave out spin–orbit coupling, which narrows the ground state's gap by 0.09 eV. Unless it is said below, a deep level stays put while those edges move, so its depth changes by that edge's shift.", "The level (0/−1) is shallow: no deeper state of its hole was found by a search that began in PBEsol, and a hydrogen-like model with a calculated band mass of 0.32 free-electron masses binds it by roughly 0.033 eV.", "At a charge of −1, it has 2 Se at 2.52 Å and 2 Te at 2.73 Å, where Ga had 2 Se at 2.43 Å and 2 Te at 2.61 Å.", "These energies put the crystal 12 meV per atom above its competing phases of other formulas, which is within the functional's error, so it is taken as level with them, which narrows the chemical potentials' range or fixes them.", "With the Fermi level at the valence-band top, the formation energy is 1.65 eV at a charge of +1. By these runs that charge is never stable, and in a larger cell the defect may not keep it.", "With the Fermi level less than 0.01 eV below the conduction-band bottom its energy is below zero, so it would form until it had pushed the Fermi level back."]}, "run_times": {"this_property": ["Our DFT code, r²SCAN single point, 2 runs (8 atoms): 15 s (48 k-points) and 31 s (180 k-points) on 4 vCPUs (AMD EPYC).", "Our DFT code, r²SCAN single point with band energies (8 atoms, 5×5×5 k-mesh, bands at 171 k-points): 18 s on 16 vCPUs (AMD EPYC).", "Our DFT code, r²SCAN single point with band energies, 2 runs (8 atoms): 15 s (80 k-points, bands at 4 k-points) and 20 s (5×5×5 k-mesh, bands at 5 k-points) on 4 vCPUs (AMD EPYC).", "Our DFT code, HSE06 single point with band energies (8 atoms, 75 k-points, bands at 1 k-point): 1.8 min on 16 vCPUs (AMD EPYC).", "Our DFT code, HSE06 single point (8 atoms, 75 k-points): 94 s on 16 vCPUs (AMD EPYC).", "Our DFT code, r²SCAN DFPT Γ-point phonons, permittivity and Born charges with their ground state (8 atoms, 5×5×5 k-mesh, 294-point k-mesh for the density and further k-points of its own for the field's response): 3.2 min on 16 vCPUs (AMD EPYC).", "pydefect, finite-size charge corrections, 9 runs: 2 s each on 4 vCPUs (AMD EPYC), summing to 18 s.", "Its runs, timed or not, include those on the perfect crystal, and any on an element, but not those behind its hull of competing phases."]}}